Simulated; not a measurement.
{"formula": "Ba2LaRh4Sb3", "space_group": "P-4m2", "property": "Mössbauer parameters", "of": {"nucleus": "121Sb"}, "method": {"name": "r²SCAN", "program": "dft", "known_error": "In our tests its isomer shifts missed 16 measured ones by 0.5 mm/s on average, and its quadrupole couplings missed 83 measured ones of various elements, three of them Sb's, by 10% in the median."}, "notes": ["The parameters are for atoms at rest. Velocities are for the γ ray of 37.13 keV. The coupling is eQVzz, for the ground level's tabulated quadrupole moment Q of −543 mb (Stone, IAEA, INDC(NDS)-0833, 2021). A site's number counts its element's sites in the structure's order.", "The hyperfine field rests on the calculated magnetic order, leaves out its orbital and dipolar parts, and isn't given as a value. At Sb in Pd₂MnSb it was 15% too large (Phys. Rev. C 13, OSTI 7362589).", "The isomer shift is against InSb, from the density at the nucleus by a straight line that is fitted to the measured shifts of 16 sites. In our tests that line put InSb itself at +0.47 mm/s, and not at zero. How well it ranks similar crystals hasn't been tested.", "Spin–orbit coupling is left out, which can move the gradients at and beside Sb. In our tests it moved some heavy elements' by next to nothing, and Bi's in Bi₂Se₃ by over half.", "The gradients are those of the magnetic state, whose order, uneven filling of the orbitals or slight distortion can give a site a gradient or an asymmetry that the structure's symmetry forbids.", "The remaining notes are on the crystal's structure and ground state.", "The magnetic orders were compared without spin–orbit coupling, which is strong on Rh, and can change which is lowest."], "caution": "The crystal's structure or ground state is in some doubt; see the notes after the results.", "values": {"sites": {"Sb1": {"isomer_shift_mm_per_s": 1.65, "quadrupole_coupling_mm_per_s": -3.21, "Vzz_1e21_V_per_m2": 7.32, "asymmetry": 0, "Vzz_axis": "along c", "contact_hyperfine_field_T": null}, "Sb2": {"isomer_shift_mm_per_s": 1.55, "quadrupole_coupling_mm_per_s": 1.66, "Vzz_1e21_V_per_m2": -3.78, "asymmetry": 0.26, "Vzz_axis": "along c (towards a neighbouring Rh)", "contact_hyperfine_field_T": null}}, "mean_isomer_shift_mm_per_s": 1.59}, "structure": {"cell": {"a": 4.675, "c": 11.048}, "sites": [["Ba", "2g", 0, 0.5, 0.264], ["La", "1a", 0, 0, 0], ["Rh", "1c", 0.5, 0.5, 0.5], ["Rh", "1d", 0, 0, 0.5], ["Rh", "2g", 0, 0.5, 0.8621], ["Sb", "1b", 0.5, 0.5, 0], ["Sb", "2g", 0, 0.5, 0.6206]], "relaxed_in": "r²SCAN", "starting_structure": "a calculated one from the Alexandria database"}, "ground_state": {"method": "r²SCAN", "program": "dft", "energy_above_hull_meV_per_atom": 54, "magnetic_order": "ferromagnetic", "kind_of_order_is_decided_in_this_method": false}, "notes_on_the_results": {"notes": ["At Sb1 the calculation gives a contact hyperfine field of −1.4 T, counted as positive along the crystal's net spin moment.", "At Sb2 the calculation gives a contact hyperfine field of +5.2 T, counted as positive along the crystal's net spin moment.", "By Löwdin's projections, Sb1's valence shell holds 1.47 s and 3.54 p electrons, of which the p orbital along the axis of Vzz holds 1.18 electrons, and the two across it 1.18 each on average; Sb2's valence shell holds 1.49 s and 3.39 p electrons, of which the p orbital along the axis of Vzz holds 1.15 electrons, and the two across it 1.12 each on average. These counts move charge from anions to cations, so they compare only between sites with like neighbours, and to about 0.03 electron. In our tests an imbalance of under 0.2 electron followed the gradient poorly. In a few test crystals an s electron was worth about −19 mm/s of shift, and a p electron +1.", "The remaining notes are on the crystal's structure and ground state.", "The magnetic order is undecided, since the lowest states are too close to rank with confidence. DFT often gives a metal weak moments that the real one lacks, so this one's may not be real."]}, "run_times": {"this_property": ["r²SCAN single point with electric field gradients, 2 runs (10 atoms, spin-polarised): 1.7 min (768 k-points) and 2.7 min (1,620 k-points) on 16 vCPUs (AMD EPYC).", "r²SCAN single point (10 atoms, 512 k-points, spin-polarised): 59 s on 16 vCPUs (AMD EPYC).", "Together these used 86 vCPU-minutes."]}}